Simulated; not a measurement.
{"formula": "Ca(HF2)2", "space_group": "Fddd", "property": "electronic permittivity and Born charges", "method": {"name": "HSE06 perturbation theory, with the ions held, on the structure from r²SCAN", "program": "dft", "known_error": "In our tests of HSE06 on 19 crystals without moments, the electronic permittivity was typically 2% from the measured one, and at worst 35% too low, but no tested crystal was molecular or hydrogen-bonded."}, "notes": ["The indices and the reflectance, at normal incidence, hold well below the gap and above the vibrations, and the polarisability is by Clausius and Mossotti's relation. A single permittivity is a mean over directions, and the single index and the reflectance follow from the mean electronic permittivity. The principal indices are listed lowest first, and the birefringence is their spread.", "Tensors have x along a and y in the plane of a and b, and a Born tensor is that of the atom at its site's listed position, with a row for each direction of the field.", "The structure's stability wasn't tested in HSE06.", "The remaining notes are on the crystal's structure and ground state.", "The gap of a halide in r²SCAN is typically 25 to 35% too narrow, by our tests."], "structure": {"origin_choice": 2, "cell": {"a": 5.543, "b": 10.102, "c": 10.517}, "sites": [["Ca", "8a", 0.125, 0.125, 0.125], ["H", "16g", 0.125, 0.125, 0.5053], ["F", "32h", 0.0359, 0.3054, 0.9932]], "relaxed_in": "r²SCAN", "starting_structure": "a calculated one from the Materials Project"}, "values": {"electronic_permittivity": 1.95, "refractive_index": 1.4, "principal_refractive_indices": [1.36, 1.402, 1.429], "birefringence": 0.069, "reflectance_below_the_gap": 0.027, "electronic_polarisability_Å3_per_formula_unit": 4.23, "electronic_permittivity_tensor": [[2.04, 0, 0], [0, 1.96, 0], [0, 0, 1.85]], "born_charges_e": [{"site": "Ca", "mean": 2.35, "tensor": [[2.4, 0, 0], [0, 2.38, 0], [0, 0, 2.28]]}, {"site": "H", "mean": 0.99, "tensor": [[1.52, -0.89, 0], [-0.85, 1.06, 0], [0, 0, 0.4]]}, {"site": "F", "mean": -1.08, "tensor": [[-1.36, 0.44, 0.08], [0.43, -1.12, 0.17], [0.07, 0.18, -0.77]]}]}, "ground_state": {"method": "r²SCAN", "program": "dft", "energy_above_hull_meV_per_atom": 0, "magnetic_order": "none"}, "run_times": {"this_property": ["HSE06 single point (14 atoms, 3×3×3 k-mesh): 6 s on 16 vCPUs (AMD EPYC).", "HSE06 DFPT permittivity and Born charges with their ground state (14 atoms, 3×3×3 k-mesh, further k-points of its own for the field's response): 20 s on 16 vCPUs (AMD EPYC).", "Together these used 6.9 vCPU-minutes."]}}